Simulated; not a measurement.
{"formula": "Ag2NiMnO4", "space_group": "P2/m", "property": "lattice thermal conductivity", "of": {"temperature_K": 600}, "method": {"name": "the phonons' Boltzmann equation with three-phonon, four-phonon and isotope scattering but none by spins, and wave-like tunnelling between branches, on forces from r²SCAN+U", "program": "The DFT code, phono3py 4.13 and FourPhonon 1.3, with our own scripts for the force constants", "known_error": "In our test of r²SCAN near 300 K on 44 crystals that are bonded in three dimensions, it lay typically 13% above single crystals' measured values and 50% above polycrystals', and one in ten was off by a factor of 2. None of those was a metal or a magnet, or held hydrogen."}, "notes": ["The crystal is taken as perfectly ordered, and any mixing of its elements on one kind of site, as in a solid solution, would usually lower the conductivity, and greatly if their masses differ widely.", "The conductivity is a mean over directions, for the perfect lattice as it is at 0 K, whether or not that survives to this temperature.", "The force constants were fitted to the forces in 86 randomly displaced supercells, with Born charges found by perturbation theory with PBEsol+U, on the crystal as relaxed in that, with a U of 3.9 eV on Mn and 6.2 eV on Ni.", "The forces are those of the antiferromagnetic state that was calculated, at 0 K. Heat that the spins carry is left out, and so is their scattering of phonons. That scattering would lower the lattice's part, above all where the spins are disordered. In our test at 300 K, MnF₂, MnO and MnTe, and NiO and Fe₂O₃ with a U, came out at 0.7 to 1.4 times their measured conductivities, but Cr₂O₃ at 3.4 times.", "The strongest bonds set the cubic forces' share, which says little of a loosely held atom.", "The carriers' medians are weighted by the heat that each mode carries, and that of the free path needn't be the product of the other two. These medians follow whichever modes still carry the heat, so more scattering can raise them.", "Branches are counted from the lowest at each wavevector.", "The phonons' mesh has 1,071 wavevectors, and a listed mode's share of the heat is that of all its equivalent wavevectors together. The modes nearest Γ also stand for the longer waves that the mesh misses, so their shares, and those of the lowest frequencies, depend on the mesh. The four-phonon rates are sampled at random, so the lifetime and share of a mode that is scattered mostly that way can be far off.", "Tunnelling between branches is in the conductivity, and is left out of the shares of the heat and of the medians.", "An element's sites are numbered in the order in which the structure lists them.", "The heat capacity and the diffusivity too are the vibrations' alone.", "Wavevectors q are in the reciprocal axes of the conventional cell.", "The remaining notes are on the crystal's structure and ground state.", "In our tests on oxides, the gap in r²SCAN with a U missed measured ones by 0.5 eV on average, and was about as often too wide as too narrow.", "r²SCAN+U can choose the wrong magnetic order, or give one to a crystal that really has none."], "caution": "The crystal's structure or ground state is in some doubt; see the notes after the results.", "structure": {"cell": {"a": 5.189, "b": 2.948, "c": 6.424, "beta": 106.51}, "sites": [["Ag", "1a", 0, 0, 0], ["Ag", "1e", 0.5, 0.5, 0], ["Ni", "1f", 0, 0.5, 0.5], ["Mn", "1g", 0.5, 0, 0.5], ["O", "2m", 0.1325, 0, 0.3378], ["O", "2n", 0.4094, 0.5, 0.6615]], "relaxed_in": "r²SCAN+U (U = 2.4 eV on Ni and 1.7 eV on Mn)", "starting_structure": "a calculated one, made by putting other elements into a structure from the Materials Project or the Crystallography Open Database and relaxing it with the learned potential PET-OMat"}, "values": {"conductivity_W_per_m_K": 9.6, "conductivity_by_axis_W_per_m_K": {"a": 6.9, "b": 10, "c": 11}, "principal_conductivities_W_per_m_K": [6.9, 10, 11], "isotopically_pure_conductivity_W_per_m_K": 9.6, "conductivity_in_100_nm_grains_W_per_m_K": 7.1, "conductivity_by_axis_within_one_100_nm_grain_W_per_m_K": {"a": 6.0, "b": 8.6, "c": 6.7}, "frequency_below_which_heat_is_carried_in_100_nm_grains_cm-1": {"50%": 133, "90%": 302}, "percent_of_heat_by_the_lowest_three_branches_in_100_nm_grains": 36, "lattice_thermal_diffusivity_mm2_per_s": 2.9, "isochoric_heat_capacity_MJ_per_m3_K": 3.29, "heat_carriers": {"median_free_path_nm": 14, "median_speed_km_per_s": 3.5, "median_lifetime_ps": 4.4, "percent_of_heat_capacity_that_carries_half_the_heat": 2.6}, "frequency_below_which_heat_is_carried_cm-1": {"50%": 88, "90%": 276}, "percent_of_heat_by_frequency_cm-1": {"0 to 50": 29, "50 to 100": 25, "100 to 150": 13, "150 to 200": 12, "200 to 250": 7, "250 to 300": 6, "300 to 350": 2, "350 to 400": 2, "over 400": 4}, "percent_of_heat_by_branch": {"1": 25, "2": 13, "3": 11, "4": 5, "5": 4, "6": 6, "7 to 24": 35}, "modes_that_carry_the_most_heat": [{"branch": 1, "at": "q = (1/9, 1/17, 0)", "equivalent_wavevectors": 4, "frequency_cm-1": 21, "speed_km_per_s": 5.0, "lifetime_ps": 72, "percent_of_heat": 5.0}, {"branch": 1, "at": "q = (1/9, 0, 0)", "equivalent_wavevectors": 2, "frequency_cm-1": 18, "speed_km_per_s": 5.5, "lifetime_ps": 90, "percent_of_heat": 4.6}, {"branch": 3, "at": "q = (0, 1/17, 1/7)", "equivalent_wavevectors": 4, "frequency_cm-1": 62, "speed_km_per_s": 7.0, "lifetime_ps": 18, "percent_of_heat": 2.5}, {"branch": 3, "at": "q = (0, 0, 1/7)", "equivalent_wavevectors": 2, "frequency_cm-1": 60, "speed_km_per_s": 7.6, "lifetime_ps": 22, "percent_of_heat": 2.2}, {"branch": 1, "at": "q = (1/9, 2/17, 0)", "equivalent_wavevectors": 4, "frequency_cm-1": 30, "speed_km_per_s": 3.9, "lifetime_ps": 44, "percent_of_heat": 1.5}, {"branch": 1, "at": "q = (0, 1/17, 0)", "equivalent_wavevectors": 2, "frequency_cm-1": 10, "speed_km_per_s": 1.6, "lifetime_ps": 380, "percent_of_heat": 1.5}, {"branch": 1, "at": "q = (2/9, 1/17, −1/7)", "equivalent_wavevectors": 4, "frequency_cm-1": 37, "speed_km_per_s": 4.6, "lifetime_ps": 23, "percent_of_heat": 1.1}, {"branch": 3, "at": "q = (1/9, 0, −1/7)", "equivalent_wavevectors": 2, "frequency_cm-1": 49, "speed_km_per_s": 6.1, "lifetime_ps": 16, "percent_of_heat": 1.0}], "heat_capacity_weighted_anharmonic_linewidth_percent_of_frequency": 2.3, "cubic_forces_at_classical_thermal_displacements_percent_of_harmonic": 23, "four_phonon_percent_of_heat_carrying_phonons_scattering": 22, "tunnelling_percent_of_conductivity": 3}, "ground_state": {"method": "r²SCAN+U", "program": "dft", "energy_above_hull_meV_per_atom": 0, "magnetic_order": "antiferromagnetic"}, "notes_on_the_results": {"notes": ["The direction of the lowest principal value lies along a.", "The conductivity would be 65% higher without four-phonon scattering, and 2% lower in the relaxation-time approximation. The rise without four-phonon scattering is more than those collisions' share suggests, partly since it rests on modes with little other scattering, which are sampled coarsely.", "Our own correction for the longest sound waves, which phono3py's mesh samples poorly, gives 9% of the conductivity.", "The grains' walls are taken to scatter every phonon. The conductivity in grains includes 0.31 W/(m K) of tunnelling, which was calculated again with the walls' scattering added to the modes' widths. The values by axis within one grain include tunnelling.", "Tunnelling isn't calculated again for the mean values without four-phonon scattering and with one isotope of each element, but is held at 0.31 W/(m K).", "By the fitted force constants, the lowest optical mode at Γ is 81 cm⁻¹, moving the atoms mostly along b, with 81% of its kinetic energy on Ag (72% on Ag2); and the lowest mode of the waves that double the cell, at q = (0, 0, 1/2), is 35 cm⁻¹, moving the atoms mostly along b, with 34% of its kinetic energy on Ni, 34% on O (18% on O1 and 16% on O2) and 31% on Mn. Under 40 cm⁻¹ the fit can be off by tens of cm⁻¹, and can hide a weak instability. A mode can be low because its atoms are heavy, so these shares needn't show which atom is held most loosely.", "A separate calculation of its harmonic spectrum, by frozen waves, found no imaginary mode at its own wavevectors.", "The remaining notes are on the crystal's structure and ground state.", "In rougher runs, whose k-points may differ, another magnetic order lies only 2.1 meV per Ni or Mn atom above the one that is given, and has a gap in r²SCAN+U that is about 0.4 eV narrower."]}, "run_times": {"this_property": ["Drawing of randomly displaced supercells: 2 s on 4 vCPUs (AMD EPYC).", "r²SCAN+U single point, 90 runs (spin-polarised): from 26 s (48 atoms, 18 k-points) to 2.5 min (80 atoms, 12 k-points) on 16 vCPUs (AMD EPYC), summing to 94 min.", "PBEsol+U single point, 12 runs (16 atoms, spin-polarised): from 10 s (30 k-points, light settings) to 19 s (48 k-points) on 4 vCPUs (AMD EPYC), summing to 2.9 min.", "PBEsol+U single point, 2 runs (16 atoms, spin-polarised): 14 s (192 k-points) and 15 s (240 k-points) on 16 vCPUs.", "PBEsol+U search for the lowest filling of the orbitals, 2 runs (16 atoms, spin-polarised, light settings): 8 s (18 k-points) and 9 s (15 k-points) on 4 vCPUs (AMD EPYC).", "PBEsol+U relaxation (16 atoms, 100 k-points, spin-polarised, 6 steps): 16 s on 16 vCPUs (AMD EPYC).", "PBEsol+U single point with band energies, 3 runs (16 atoms, 192 k-points, spin-polarised): from 16 s (bands at 15 k-points) to 33 s (bands at 194 k-points) on 16 vCPUs (AMD EPYC), summing to 67 s.", "PBEsol+U DFPT permittivity and Born charges with their ground state (16 atoms, 192 k-points, further k-points of its own for the field's response, spin-polarised): 2.4 min on 16 vCPUs (AMD EPYC).", "phono3py and FourPhonon, phonon Boltzmann transport with three-phonon scattering and randomly sampled four-phonon processes, after a fit of force constants to given forces (8 atoms, 1,071 three-phonon q-points): 5.7 min on 16 vCPUs (Intel Xeon).", "Together these used 28 vCPU-hours."]}}